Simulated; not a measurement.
{"formula": "Li4BeF6", "space_group": "Cc", "property": "refractive index and optical absorption", "method": {"name": "r²SCAN by independent particles, moved to HSE06's gap, without excitons, local fields, phonons or spin–orbit coupling", "program": "dft", "known_error": "In our tests on 54 crystals with direct gaps over 1.2 eV, it missed the refractive index measured below the gap by 3% on average, while Abbe numbers were about a quarter too high, and absorption near the edge was often only half the measured."}, "notes": ["The onsets rest on HSE06's gap, which is too narrow in such halides, and leave out excitons, which lower a real edge and so take back part of that error. In our tests on five, that gap lay from 1.5 eV under the measured edge of absorption to 0.3 above it.", "The remaining notes are on the crystal's structure and ground state.", "The gap of a halide in r²SCAN is typically 25 to 35% too narrow, by our tests."], "values": {"refractive_index_at_long_wavelengths": 1.34, "electronic_permittivity": 1.79, "refractive_index_at_589_nm": 1.34, "birefringence_at_long_wavelengths": 0.002, "birefringence_at_589_nm": 0.002, "abbe_number": 130, "onset_of_direct_absorption_at_1_per_μm_eV": 10.31, "onset_above_band_gap_eV": 0.02, "onset_of_direct_absorption_at_10_per_μm_eV": 10.64, "direct_absorption_at_589_nm_per_μm": 0, "efficiency_of_an_ideal_solar_cell_0.5_μm_thick_by_direct_absorption_percent": 0.0}, "structure": {"cell": {"a": 9.331, "b": 5.343, "c": 9.378, "beta": 110.71}, "sites": [["Li", "4a", 0, 0.0917, 0], ["Li", "4a", 0.1371, 0.28, 0.3401], ["Li", "4a", 0.3172, 0.3932, 0.681], ["Li", "4a", 0.3444, 0.1094, 0.9914], ["Be", "4a", 0.0717, 0.2297, 0.7486], ["F", "4a", 0.1272, 0.4684, 0.6925], ["F", "4a", 0.1332, 0.0105, 0.1997], ["F", "4a", 0.1356, 0.2385, 0.9234], ["F", "4a", 0.3244, 0.2405, 0.503], ["F", "4a", 0.397, 0.2836, 0.1782], ["F", "4a", 0.4502, 0.2907, 0.8792]], "relaxed_in": "r²SCAN", "starting_structure": "a calculated one from the Alexandria database"}, "ground_state": {"method": "r²SCAN", "program": "dft", "energy_above_hull_meV_per_atom": 46, "magnetic_order": "none"}, "notes_on_the_results": {"notes": ["Every transition is moved up by 1.41 eV, which makes the least direct gap 10.30 eV, as in HSE06. That is also its band gap.", "The transition across r²SCAN's least direct gap, at Γ, is allowed: its Kane energy 2|p|²/m is 3.33 eV, as a mean over polarisations. That is summed over the 2 transitions within about 0.03 eV of the lowest. Another strong transition lies only 0.08 eV higher, and isn't counted.", "The polarisations' onsets lie close together: their spread, from where one reaches 1 per μm to where all do, is 0.07 eV.", "Up to 17 eV, the mean ε₂, smoothed by 0.1 eV, has a peak of 1.5 at 14.6 eV."]}, "run_times": {"this_property": ["HSE06 single point with band energies (22 atoms, 24 k-points, bands at 3 k-points): 17 s on 16 vCPUs (Intel Xeon).", "r²SCAN single point with independent-particle optics (22 atoms, 81 k-points, 123 bands, k·p interpolation between the k-points): 72 s on 4 vCPUs (Intel Xeon).", "r²SCAN single point with independent-particle optics (22 atoms, 81 k-points, 1 k-point for the optics, 48 empty bands): 28 s on 4 vCPUs (Intel Xeon).", "Together these used 11 vCPU-minutes."]}}